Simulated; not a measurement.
{"formula": "Sr3CaGa2", "space_group": "Immm", "property": "relaxed structure and formation energy", "method": {"name": "r²SCAN", "program": "dft", "known_error": "On alloys and other crystals with few anions or none in our tests, it missed measured formation enthalpies by 0.05 eV per atom and volumes by 1.5% on average. Its competing phases and elements may have used any of our builds. Put on one zero, their energies agreed within 0.13 meV per atom in nine of ten, but about one magnetic run in fifty ended in another state."}, "notes": ["A learned potential took the relaxation's first steps, and DFT finished it. No distortion of lower symmetry was looked for, except any that an order of spins or orbitals brings, so the crystal may be unstable against one.", "The hull is built from a list of measured and predicted phases of these elements, in the same method. Most of those were relaxed by a learned potential and then loosely by DFT, which in a few left the potential's cell as it was.", "The states at the Fermi level are averaged over about 0.1 eV.", "A label such as Sr1 counts that element's sites, in the structure's order.", "The formation energy is relative to fcc Sr (ferromagnetic in r²SCAN, unlike the real metal; the moments lower that metal by about 8 meV per Sr atom), fcc Ca and α-Ga.", "Our list of phases has no other structure of this formula, so none was compared."], "caution": "Some of these results are doubtful; see the notes after them.", "structure": {"cell": {"a": 5.094, "b": 5.298, "c": 15.977}, "sites": [["Sr", "2a", 0, 0, 0], ["Sr", "4j", 0.5, 0, 0.1884], ["Ca", "2c", 0.5, 0.5, 0], ["Ga", "4j", 0.5, 0, 0.3863]], "relaxed_in": "r²SCAN", "before_relaxation": {"source": "a calculated one from the Alexandria database", "space_group": "Immm", "cell": {"a": 5.078, "b": 5.251, "c": 16.263}, "sites": [["Sr", "2a", 0, 0, 0], ["Sr", "4j", 0.5, 0, 0.1869], ["Ca", "2c", 0.5, 0.5, 0], ["Ga", "4j", 0.5, 0, 0.384]]}}, "values": {"formation_energy_eV_per_atom": -0.25, "energy_above_hull_meV_per_atom": 110, "cohesive_energy_eV_per_atom": 2.44, "band_gap_eV": 0.0, "states_at_fermi_level_per_eV_per_atom": 0.63, "unenhanced_sommerfeld_coefficient_mJ_per_K2_per_mol_of_atoms": 1.48, "density_g_per_cm3": 3.41, "volume_Å3_per_atom": 35.93, "magnetic_order": "ferromagnetic", "kind_of_order_is_decided_in_this_method": false, "net_moment_μB_per_formula_unit": 0.26, "dimensions_of_bonding": 3, "is_polar": false, "nearest_neighbours_Å": {"Ca–Ga": 3.13, "Sr–Ga": 3.16}, "neighbours": {"Sr1": "4 Ga at 3.21 Å, 4 Ca at 3.67 Å and 4 Sr at 3.94 Å", "Sr2": "5 Ga (1 at 3.16 and 4 at 3.86 Å), 2 Sr at 3.94 Å and 2 Ca at 4.01 Å", "Ca": "4 Ga at 3.13 Å and 8 Sr (4 at 3.67 and 4 at 4.01 Å)", "Ga": "2 Ca at 3.13 Å, 7 Sr (1 at 3.16, 2 at 3.21 and 4 at 3.86 Å) and 1 Ga at 3.63 Å"}, "lowest_mixture_of_other_formulas": [{"formula": "Sr8Ga7", "space_group": "P2_13", "share_of_atoms": 0.574, "formation_energy_eV_per_atom": -0.481, "structure_is_from": "the Materials Project"}, {"formula": "Ca28Ga11", "space_group": "Imm2", "share_of_atoms": 0.232, "formation_energy_eV_per_atom": -0.362, "structure_is_from": "the Materials Project"}, {"formula": "Sr", "share_of_atoms": 0.194}], "energy_above_that_mixture_meV_per_atom": 110}, "notes_on_the_results": {"notes": ["The magnetic order is undecided, since no order with opposed spins was tried. DFT often gives a metal weak moments that the real one lacks, so this one's may not be real."]}, "run_times": {"relaxation_and_ground_state": ["The learned potential PET-MAD, first guess at the structure, which DFT may not use (6 atoms): 9 s on 4 vCPUs (Intel Xeon).", "r²SCAN single point, 4 runs (6 atoms): from 6 s (147 k-points, light settings) to 14 s (36 k-points, spin-polarised) on 4 vCPUs (AMD EPYC), summing to 45 s.", "r²SCAN relaxation, 3 runs (6 atoms): from 23 s (200 k-points, spin-polarised, 6 steps) to 27 s (400 k-points, spin-polarised, 6 steps) on 16 vCPUs (AMD EPYC), summing to 73 s.", "r²SCAN single point with band energies (6 atoms, 400 k-points, bands at 184 k-points, spin-polarised): 19 s on 16 vCPUs (AMD EPYC).", "Together these used 28 vCPU-minutes."]}}